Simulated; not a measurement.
{"formula": "MnRuRhSb", "space_group": "F-43m", "property": "plasma frequency and Fermi velocity", "method": {"name": "r²SCAN", "program": "The DFT code and BoltzTraP2 26.3.1", "known_error": "In our tests on 28 metals, its plasma frequencies missed the measured ones by 13% in the median and were mostly too high, most of all in the magnets Fe and FeSn, at 1.7 and 2.6 times the measured."}, "notes": ["BoltzTraP2 interpolated the bands from 120 irreducible k-points. The sums over the Fermi surface are at 300 K, without spin–orbit coupling. The plasma frequency is Drude's, unscreened. All electrons are taken to have one mean free path λ, which isn't calculated. Correlations that make electrons heavier are left out.", "These are the figures of the magnetic order that is given, and can change much with that order.", "The remaining notes are on the crystal's structure and ground state.", "r²SCAN can give a metal moments that are too large, or that the real one lacks, and can choose the wrong order."], "values": {"plasma_frequency_eV": 4.05, "rms_fermi_velocity_1e5_m_per_s": 5.08, "resistivity_times_mean_free_path_1e-16_ohm_m2": 18.2, "spin_polarisation_of_current_percent": 92}, "structure": {"cell": {"a": 6.238}, "sites": [["Mn", "4a", 0, 0, 0], ["Ru", "4c", 0.25, 0.25, 0.25], ["Rh", "4d", 0.75, 0.75, 0.75], ["Sb", "4b", 0.5, 0.5, 0.5]], "relaxed_in": "r²SCAN", "starting_structure": "a calculated one from the Alexandria database"}, "ground_state": {"method": "r²SCAN", "program": "dft", "energy_above_hull_meV_per_atom": 16, "magnetic_order": "ferromagnetic"}, "notes_on_the_results": {"notes": ["The mean plasma frequency is 3.97 eV for the majority spin and 0.79 eV for the minority spin, which add in squares. In these sums the two spins have 0.36 and 0.01 states per eV and atom, with root-mean-square velocities of 5.07 and 5.63 × 10⁵ m/s. With one relaxation time, the current's spin polarisation is 92%, in favour of the majority spin."]}, "run_times": {"this_property": ["r²SCAN single point with band energies, 3 runs (4 atoms, 15×15×15 k-mesh, spin-polarised): from 15 s (bands at 56 k-points) to 37 s (bands at 320 k-points) on 4 vCPUs (AMD EPYC), summing to 76 s.", "BoltzTraP2, band interpolation and Boltzmann transport, 2 runs (4 atoms, 7 bands): 11 s (120 irreducible k-points) and 14 s (56 irreducible k-points) on 4 vCPUs (AMD EPYC).", "Together these used 6.7 vCPU-minutes."]}}